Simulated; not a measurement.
{"material": "amorphous Hf₀.₈La₀.₂O₁.₉ on Si₃Ge", "family": "amorphous insulators on silicon, germanium and other cubic channels", "design": {"channel": "Si3Ge", "host": "Hf", "guest": "La", "share": 0.2, "nitrogen": 0}, "what": "one cell of amorphous Hf₀.₈La₀.₂O₁.₉", "formula": "Hf24La6O57", "method": "Quenched from the melt with the learned potential PET-MAD, which also gave the vibrations, and relaxed with its cell in r²SCAN (our DFT code). The gap with vibrations is from one snapshot, so its difference from the gap at rest is noisy. A gap is at Γ. It passes over one filled level for every 20 anions, and up to as many empty ones that are spread over fewer than ten atoms. The optical permittivity is from r²SCAN in VASP.", "check_against_measurements": {"summary": "This method failed its check, against internal photoemission from one group on 12 channels and photoemission from seven groups on silicon. Between channels, a change in the insulator's conduction edge over the channel's valence edge was 0.68 eV off (root mean square), where 0.5 was allowed and predicting no change gives 0.70. A change of insulator was 0.69 eV off for electrons, against 0.64, and 0.87 for holes, against 0.92. Without silica, both were about twice as far off as predicting no change. Against internal photoemission, the conduction edges of insulators other than silica lay 0.5 eV too low on silicon, on average, and 0.5 eV too high on germanium. Barriers for holes were 0.7 eV too high on average, and Al₂O₃'s and HfO₂'s on silicon 0.9 to 2.3 eV too high. Nine of the alloy channels weren't compared, SiGe among them. The channel's gap, which the barrier for electrons subtracts, is unchecked, as are the density, the permittivity and the bonds.", "properties": {}}, "caveats": ["By our own rule, a cell is partly crystallised if its cations' strongest Bragg peak is over half a perfect crystal's. Glassy ones have 0.15 to 0.4 of it, and some lie between.", "The hybrid's gaps of these glasses can miss those of real films by about 2 eV either way. Silica's is 9.9 eV against a measured 8.9 (Afanas'ev and Stesmans, 2000)."], "quench_ps": 14.1, "partly_crystallised": false, "density_g_cm3": 8.092, "optical_permittivity_zz": 3.993, "gap_ev": {"r2scan": 4.745, "hse06": 5.828, "dielectric_dependent_pbe0": 6.583, "dielectric_dependent_pbe0_with_vibrations": 6.443}, "cations": {"Hf": {"anions_around": 6.042, "median_bond_angstrom": 2.093}, "La": {"anions_around": 7.5, "median_bond_angstrom": 2.565}}, "largest_force_left_ev_angstrom": 0.032, "structure_from_learned_potential": {"lattice_angstrom": [[10.704, 0.0, 0.0], [0.0, 10.704, 0.0], [0.0, 0.0, 10.704]], "sites_fractional": [["O", 0.2045, 0.7255, 0.1633], ["O", 0.1425, 0.6743, 0.4331], ["Hf", 0.1634, 0.5013, 0.366], ["O", 0.316, 0.4434, 0.241], ["Hf", 0.3174, 0.8481, 0.815], ["O", 0.7771, 0.0607, 0.0465], ["Hf", 0.6814, 0.4193, 0.9334], ["O", 0.9982, 0.2582, 0.6506], ["O", 0.4226, 0.9578, 0.6827], ["Hf", 0.6033, 0.1954, 0.4735], ["O", 0.2043, 0.329, 0.4473], ["O", 0.5964, 0.9426, 0.8794], ["Hf", 0.6152, 0.9852, 0.703], ["O", 0.812, 0.5419, 0.2963], ["Hf", 0.8738, 0.8972, 0.0498], ["O", 0.6908, 0.1422, 0.3071], ["O", 0.9299, 0.8552, 0.4764], ["O", 0.4778, 0.4744, 0.6905], ["O", 0.1484, 0.0918, 0.4719], ["O", 0.6475, 0.9938, 0.5061], ["O", 0.5655, 0.275, 0.975], ["O", 0.6828, 0.8377, 0.332], ["O", 0.6232, 0.5314, 0.4665], ["O", 0.2189, 0.6965, 0.8898], ["O", 0.4742, 0.9655, 0.2244], ["Hf", 0.5932, 0.6277, 0.6268], ["Hf", 0.1855, 0.0591, 0.0069], ["La", 0.4051, 0.7826, 0.1246], ["Hf", 0.8977, 0.4664, 0.1427], ["O", 0.8086, 0.0198, 0.7202], ["O", 0.342, 0.1939, 0.0785], ["O", 0.4387, 0.0844, 0.4566], ["Hf", 0.3388, 0.38, 0.5978], ["O", 0.4954, 0.4925, 0.9613], ["O", 0.088, 0.2115, 0.9752], ["O", 0.8973, 0.7587, 0.1761], ["La", 0.5482, 0.0709, 0.0417], ["Hf", 0.8102, 0.9674, 0.4018], ["La", 0.0942, 0.8602, 0.301], ["O", 0.663, 0.581, 0.8113], ["Hf", 0.7169, 0.6931, 0.2127], ["Hf", 0.3699, 0.5608, 0.8353], ["O", 0.3372, 0.5399, 0.4681], ["O", 0.4716, 0.3257, 0.4607], ["O", 0.8408, 0.7983, 0.8926], ["O", 0.9865, 0.5185, 0.9778], ["O", 0.8035, 0.6237, 0.6013], ["O", 0.1883, 0.0298, 0.1965], ["Hf", 0.8299, 0.1734, 0.1885], ["O", 0.0472, 0.9313, 0.0128], ["O", 0.3941, 0.6964, 0.699], ["Hf", 0.0237, 0.2419, 0.4633], ["O", 0.6647, 0.798, 0.6983], ["O", 0.6639, 0.811, 0.076], ["Hf", 0.4134, 0.3666, 0.0767], ["O", 0.7532, 0.3222, 0.5267], ["O", 0.3454, 0.9433, 0.9811], ["O", 0.5382, 0.3583, 0.2161], ["O", 0.4587, 0.7314, 0.9154], ["O", 0.302, 0.2174, 0.6719], ["O", 0.8031, 0.3325, 0.8124], ["O", 0.2042, 0.0157, 0.8037], ["O", 0.5327, 0.6359, 0.2366], ["Hf", 0.6537, 0.7514, 0.8947], ["O", 0.2598, 0.468, 0.984], ["La", 0.3043, 0.165, 0.3048], ["O", 1.0, 0.4447, 0.4625], ["Hf", 0.8163, 0.2045, 0.6766], ["O", 0.3146, 0.8662, 0.3994], ["La", 0.908, 0.8073, 0.6836], ["O", 0.8756, 0.122, 0.491], ["O", 0.743, 0.5582, 0.0604], ["O", 0.2017, 0.8425, 0.6441], ["O", 0.234, 0.4701, 0.7269], ["Hf", 0.2599, 0.0462, 0.625], ["Hf", 0.8169, 0.4913, 0.4774], ["La", 0.0676, 0.3555, 0.8368], ["Hf", 0.143, 0.6018, 0.0391], ["O", 0.9093, 0.0052, 0.2444], ["Hf", 0.5061, 0.9095, 0.3997], ["O", 0.9546, 0.2843, 0.2777], ["O", 0.0724, 0.515, 0.2026], ["O", 0.6197, 0.1743, 0.6625], ["O", 0.4985, 0.7465, 0.4981], ["Hf", 0.4835, 0.485, 0.3392], ["O", 0.8049, 0.323, 0.0721], ["Hf", 0.3016, 0.7296, 0.5274]]}, "structure_after_r2scan": {"lattice_angstrom": [[10.741, -0.096, 0.239], [-0.096, 10.627, -0.268], [0.239, -0.268, 10.852]], "sites_fractional": [["O", 0.2018, 0.7193, 0.1673], ["O", 0.1373, 0.6654, 0.4341], ["Hf", 0.1538, 0.4917, 0.3569], ["O", 0.3085, 0.4432, 0.2361], ["Hf", 0.3117, 0.849, 0.8092], ["O", 0.808, 0.0531, 0.0561], ["Hf", 0.6628, 0.4391, 0.9061], ["O", 0.998, 0.2658, 0.6551], ["O", 0.4259, 0.965, 0.7004], ["Hf", 0.5941, 0.1968, 0.4897], ["O", 0.2038, 0.3355, 0.4565], ["O", 0.6053, 0.9644, 0.8995], ["Hf", 0.6119, 0.0017, 0.7229], ["O", 0.7971, 0.5437, 0.2893], ["Hf", 0.8762, 0.8761, 0.047], ["O", 0.6744, 0.1302, 0.3312], ["O", 0.9146, 0.8686, 0.4665], ["O", 0.4715, 0.4798, 0.6844], ["O", 0.1573, 0.0789, 0.482], ["O", 0.64, 0.9957, 0.5208], ["O", 0.5689, 0.2876, 0.9769], ["O", 0.6786, 0.8416, 0.3253], ["O", 0.6117, 0.5304, 0.4588], ["O", 0.2131, 0.6976, 0.8951], ["O", 0.4787, 0.9885, 0.2351], ["Hf", 0.5858, 0.6361, 0.6206], ["Hf", 0.206, 0.0568, 0.0048], ["La", 0.3925, 0.8139, 0.1289], ["Hf", 0.8884, 0.4746, 0.1299], ["O", 0.8074, 0.0355, 0.718], ["O", 0.3266, 0.1987, 0.0709], ["O", 0.4205, 0.0782, 0.4833], ["Hf", 0.3294, 0.3848, 0.5947], ["O", 0.4799, 0.4952, 0.9506], ["O", 0.0763, 0.2044, 0.0008], ["O", 0.8965, 0.7251, 0.1517], ["La", 0.6153, 0.1253, 0.1048], ["Hf", 0.8001, 0.9862, 0.3921], ["La", 0.0915, 0.8559, 0.3121], ["O", 0.6529, 0.5956, 0.8011], ["Hf", 0.7025, 0.6888, 0.2107], ["Hf", 0.3627, 0.5673, 0.8332], ["O", 0.3347, 0.5381, 0.4643], ["O", 0.4628, 0.3204, 0.4563], ["O", 0.8404, 0.8018, 0.8804], ["O", 0.9889, 0.5079, 0.9692], ["O", 0.7924, 0.6271, 0.5863], ["O", 0.2176, 0.9968, 0.1867], ["Hf", 0.958, 0.1485, 0.1364], ["O", 0.0411, 0.957, 0.027], ["O", 0.3834, 0.6979, 0.6925], ["Hf", 0.0378, 0.2274, 0.4667], ["O", 0.657, 0.8115, 0.6994], ["O", 0.6716, 0.8036, 0.0741], ["Hf", 0.405, 0.3674, 0.0689], ["O", 0.7376, 0.3297, 0.5359], ["O", 0.346, 0.9385, 0.972], ["O", 0.5168, 0.3348, 0.2129], ["O", 0.4549, 0.7362, 0.9072], ["O", 0.2822, 0.2303, 0.6827], ["O", 0.8039, 0.3381, 0.8224], ["O", 0.2049, 0.0203, 0.8118], ["O", 0.524, 0.6278, 0.2311], ["Hf", 0.6432, 0.7746, 0.8906], ["O", 0.2516, 0.4634, 0.9787], ["La", 0.3051, 0.1562, 0.3025], ["O", 0.9819, 0.4214, 0.4342], ["Hf", 0.8132, 0.2177, 0.6746], ["O", 0.3232, 0.8486, 0.3844], ["La", 0.8939, 0.8223, 0.6676], ["O", 0.8737, 0.1346, 0.49], ["O", 0.7289, 0.5331, 0.0518], ["O", 0.2076, 0.8536, 0.6354], ["O", 0.2241, 0.4787, 0.7264], ["Hf", 0.2727, 0.0508, 0.626], ["Hf", 0.8041, 0.488, 0.4636], ["La", 0.0821, 0.3415, 0.8353], ["Hf", 0.1379, 0.5993, 0.0396], ["O", 0.9169, 0.9863, 0.2439], ["Hf", 0.5079, 0.9148, 0.4044], ["O", 0.064, 0.2062, 0.2801], ["O", 0.0607, 0.5069, 0.199], ["O", 0.6147, 0.186, 0.6779], ["O", 0.4979, 0.7538, 0.5002], ["Hf", 0.4759, 0.4777, 0.3351], ["O", 0.8487, 0.2971, 0.1408], ["Hf", 0.3008, 0.7268, 0.5199]]}, "run_times": ["r²SCAN and HSE06 on the channel's crystal in our DFT code (8 atoms): 120 s on 16 vCPUs (Intel Xeon).", "melt, quench and vibrations of the glass with PET-MAD, 6 runs (87 atoms): 775 to 842 s each on 4 vCPUs (Intel Xeon).", "r²SCAN relaxation of the glass in our DFT code, 6 runs (87 atoms): 113 to 552 s each on 16 vCPUs (AMD EPYC, Intel Xeon).", "levels of the glass in our DFT code, once with HSE06 and twice with dielectric-dependent PBE0, 6 runs (87 atoms): 281 to 565 s each on 16 vCPUs (AMD EPYC).", "melt and quench of the insulator on the channel with PET-MAD, 10 runs (220 atoms): 665 to 1,392 s each on 16 vCPUs (AMD EPYC, Intel Xeon).", "r²SCAN relaxation of the stack in our DFT code, 10 runs (220 atoms): 301 to 466 s each on 16 vCPUs (AMD EPYC, Intel Xeon)."]}